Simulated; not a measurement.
{"formula": "B4C", "space_group": "R-3m", "property": "Seebeck coefficient against doping and temperature", "of": {"carriers": "electrons"}, "method": {"name": "Boltzmann equation at a constant relaxation time, on r²SCAN's bands with spin–orbit coupling", "program": "The DFT code and BoltzTraP2 26.3.1"}, "notes": ["BoltzTraP2 interpolated the bands from 441 k-points that symmetry leaves distinct, and misses further points near the edges by about 1 meV.", "Each mass is that of one parabolic band with as many electrons and the same conductivity or Seebeck coefficient.", "The values without an axis are for grains of all orientations side by side.", "While one sign of carrier conducts, the coefficient depends on how the relaxation time changes with energy, and not on its length. The second set of values has scattering in proportion to the density of states, which in doped crystals missed measurements by more, nearly always falling short, and sometimes had the wrong sign.", "Doping only moves the Fermi level in the static crystal's bands, which is crude at 10²¹ per cm³. Phonon drag and polarons are left out, and whether the crystal can be so doped or so heated isn't calculated.", "The remaining notes are on the crystal's structure and ground state.", "A real form can lie above another if it is made at high pressure or temperature. DFT can also misrank two forms, as r²SCAN puts rutile above anatase, and hcp Co above bcc.", "The gap in r²SCAN is typically 20 to 30% too narrow, by our tests."], "caution": "Some of these results are doubtful; see the notes after them.", "values": {"net_doping_per_cm3": [1e+18, 1e+19, 1e+20, 1e+21], "seebeck_coefficient_microvolt_per_K": {"300 K": [-666, -468, -274, -108], "600 K": [-753, -555, -358, -169], "900 K": [-792, -594, -396, -201]}, "seebeck_coefficient_with_scattering_by_density_of_states_microvolt_per_K": {"300 K": [-612, -414, -223, -68], "600 K": [-711, -513, -317, -143], "900 K": [-765, -568, -370, -184]}, "seebeck_coefficient_by_axis_microvolt_per_K": {"a": {"300 K": [-665, -467, -273, -105], "600 K": [-751, -553, -355, -167], "900 K": [-791, -592, -394, -199]}, "c": {"300 K": [-669, -471, -278, -116], "600 K": [-761, -563, -366, -177], "900 K": [-799, -602, -404, -207]}}, "conductivity_over_relaxation_time_1e18_per_ohm_m_s": {"300 K": [0.022, 0.22, 2.2, 19], "600 K": [0.019, 0.19, 1.9, 18], "900 K": [0.017, 0.17, 1.7, 17]}, "conductivity_over_relaxation_time_by_axis_1e18_per_ohm_m_s": {"a": {"300 K": [0.027, 0.27, 2.6, 23], "600 K": [0.023, 0.23, 2.3, 21], "900 K": [0.021, 0.21, 2.1, 20]}, "c": {"300 K": [0.013, 0.13, 1.2, 12], "600 K": [0.012, 0.12, 1.1, 11], "900 K": [0.011, 0.11, 1.1, 11]}}, "undoped_seebeck_coefficient_microvolt_per_K": {"900 K": 356}, "undoped_seebeck_coefficient_with_scattering_by_density_of_states_microvolt_per_K": {"900 K": 536}, "undoped_seebeck_coefficient_by_axis_microvolt_per_K": {"a": {"900 K": -27}, "c": {"900 K": 796}}, "undoped_conductivity_over_relaxation_time_1e18_per_ohm_m_s": {"900 K": 0.0005}, "undoped_conductivity_over_relaxation_time_by_axis_1e18_per_ohm_m_s": {"a": {"900 K": 0.0004}, "c": {"900 K": 0.0007}}, "undoped_carriers_of_each_sign_per_cm3": {"900 K": 9900000000000000.0}, "fermi_level_above_the_conduction_band_bottom_eV": {"300 K": [-0.14, -0.08, -0.01, 0.08], "600 K": [-0.33, -0.21, -0.09, 0.05], "900 K": [-0.54, -0.37, -0.19, 0.01]}, "conductivity_mass_in_electron_masses": {"300 K": [1.3, 1.3, 1.3, 1.4], "600 K": [1.5, 1.5, 1.5, 1.6], "900 K": [1.6, 1.6, 1.6, 1.7]}, "seebeck_mass_in_electron_masses": {"300 K": [3.8, 3.8, 3.8, 3.9], "600 K": [3.7, 3.7, 3.7, 3.7], "900 K": [3.4, 3.4, 3.4, 3.2]}, "highest_power_factor_over_relaxation_time_1e10_W_per_m_K2_s": {"300 K": 23, "600 K": 51, "900 K": 67}, "doping_at_that_power_factor_per_cm3": {"300 K": 6e+20, "600 K": 1e+21, "900 K": 1e+21}, "seebeck_coefficient_at_that_power_factor_microvolt_per_K": {"300 K": -142, "600 K": -169, "900 K": -201}, "gap_of_these_bands_eV": 1.79}, "structure": {"cell": {"a": 5.632, "c": 12.076}, "sites": [["B", "18h", 0.1079, 0.8921, 0.3861], ["B", "18h", 0.166, 0.834, 0.1404], ["C", "3a", 0, 0, 0], ["C", "6c", 0, 0, 0.1098]], "relaxed_in": "r²SCAN", "starting_structure": "a calculated one from the Alexandria database"}, "ground_state": {"method": "r²SCAN", "program": "dft", "energy_above_hull_meV_per_atom": 78, "magnetic_order": "none"}, "notes_on_the_results": {"notes": ["The bands have a gap of 1.79 eV, against a gap of 1.79 eV without spin–orbit coupling.", "Within 0.3 eV of their bottom, the conduction bands have minima at a point near k = (0.55, 0, 0.19) (6 valleys). Here k is in the reciprocal axes of the conventional cell. Valleys with a barrier of under 15 meV between them count as one.", "The undoped values hang on the gap, and the coefficient above all on the assumption that electrons and holes have the same relaxation time. At 900 K they hold only for a perfect crystal, since a real one's defects can outnumber so few carriers. At 900 K the coefficient can be tens of μV/K off, since the sums count no state over 18 kT from the Fermi level. At 300 and 600 K the gap is too wide for the sums to give them.", "The highest power factor is sought among the dopings of 10¹⁷ to 10²¹ per cm³ that give the coefficient the carriers' own sign, and leave the Fermi level within 0.5 eV of the gap. At 600 and 900 K it is still rising at one of those limits.", "The remaining notes are on the crystal's structure and ground state.", "The crystal lies 78 meV per atom above another structure of this formula, one from the Materials Project in space group Cm."], "on_the_method": {"known_error": "In our only tests with gaps over 1 eV in r²SCAN, on three oxides and TiCoSb, whose gaps reach 2.2 eV, it fell short of all 14 measured coefficients, typically by a third."}}, "run_times": {"this_property": ["r²SCAN+SOC single point with band energies, 3 runs (15 atoms, 80 k-points): from 7 s (bands at 44 k-points) to 23 s (bands at 261 k-points) on 16 vCPUs, summing to 43 s.", "BoltzTraP2, band interpolation and Boltzmann transport (15 atoms, 6 bands, 441 irreducible k-points): 9 s on 4 vCPUs (AMD EPYC).", "BoltzTraP2, band interpolation and search for valleys (15 atoms, 6 bands, 441 irreducible k-points): 5 s on 4 vCPUs (AMD EPYC).", "Together these used 12 vCPU-minutes."]}}